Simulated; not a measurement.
{"material": "amorphous Si₀.₈Hf₀.₂O₂ on InAs", "family": "amorphous insulators on silicon, germanium and other cubic channels", "design": {"channel": "InAs", "host": "Si", "guest": "Hf", "share": 0.2, "nitrogen": 0}, "what": "one periodic stack of amorphous Si₀.₈Hf₀.₂O₂ and InAs(001), with two interfaces", "formula": "Hf11In48As40O122Si44", "method": "A stack is periodic, with two abrupt interfaces on InAs(001), and has no native oxide, interlayer, hydrogen or fixed charge. Both of the channel's faces end in In. The insulator has just enough extra anions to take the electrons of the faces' cut bonds. The insulator was melted and quenched between the faces by the learned potential PET-MAD, with every mass set to 25 u, under restraints that keep the channel whole, its back bonds free of anions, the anions apart and the film unpolarised. Then r²SCAN relaxed it for up to about eight steps at one k-point, with the channel's inner planes held, and lined up the two sides by the potentials at their atoms. The insulator's edges are medians over 6 cells of the glass alone, which PET-MAD quenched and r²SCAN relaxed. They are from PBE0 with 1/ε∞ of exact exchange, in one snapshot of PET-MAD's zero-point and 300 K vibrations. The channel's edges are HSE06's at r²SCAN's lattice, with the valence edge raised as spin–orbit coupling raises r²SCAN's. The code is our DFT code, but for the channel's lattice and spin–orbit shift and the glass's ε∞, which are VASP's.", "check_against_measurements": {"summary": "This method failed its check, against internal photoemission from one group on 12 channels and photoemission from seven groups on silicon. Between channels, a change in the insulator's conduction edge over the channel's valence edge was 0.68 eV off (root mean square), where 0.5 was allowed and predicting no change gives 0.70. A change of insulator was 0.69 eV off for electrons, against 0.64, and 0.87 for holes, against 0.92. Without silica, both were about twice as far off as predicting no change. Against internal photoemission, the conduction edges of insulators other than silica lay 0.5 eV too low on silicon, on average, and 0.5 eV too high on germanium. Barriers for holes were 0.7 eV too high on average, and Al₂O₃'s and HfO₂'s on silicon 0.9 to 2.3 eV too high. Nine of the alloy channels weren't compared, SiGe among them. The channel's gap, which the barrier for electrons subtracts, is unchecked, as are the density, the permittivity and the bonds.", "properties": {}}, "caveats": ["The potential feels no long-range field, and it sets where the ions near the interface end up, and so the interface's dipole. Melting eight pairs again in r²SCAN moved their mean barriers by up to 0.7 eV, and the standard errors leave that out.", "A stack has a gap if r²SCAN gives it over 0.3 eV at its one k-point. The others are averaged in, and the mean is unsound if they are the majority.", "By our own rule, a cell is partly crystallised if its cations' strongest Bragg peak is over half a perfect crystal's. Glassy ones have 0.15 to 0.4 of it, and some lie between.", "The hybrid's gaps of these glasses can miss those of real films by about 2 eV either way. Silica's is 9.9 eV against a measured 8.9 (Afanas'ev and Stesmans, 2000)."], "this_stack": {"electron_barrier_ev": 5.545, "hole_barrier_ev": 3.176, "r2scan_gap_at_one_k_point_ev": 0.654}, "mean_of_all_stacks": {"electron_barrier_ev": 4.952, "hole_barrier_ev": 3.768, "percent_with_a_gap": 100.0}, "partly_crystallised": false, "strongest_bragg_peak_of_the_cations": 0.165, "mean_atom_of_the_channel_faces": {"bonds_to_insulator_anions": 2.188, "bonds_to_insulator_cations": 0.125, "bonds_along_the_face": 0.0, "share_with_under_four_bonds": 0.062}, "largest_force_left_ev_angstrom": 0.072, "quench_ps": 13.8, "structure_from_learned_potential": {"lattice_angstrom": [[12.219, 0.0, 0.0], [0.0, 12.219, 0.0], [0.0, 0.0, 34.371]], "sites_fractional": [["In", 0.0502, 0.0649, 0.4462], ["In", 0.2997, 0.2485, 0.4439], ["In", 0.9966, 0.4819, 0.4417], ["In", 0.2619, 0.783, 0.4418], ["In", 0.5271, 0.9969, 0.4232], ["In", 0.7479, 0.2895, 0.4475], ["In", 0.4894, 0.5272, 0.4449], ["In", 0.7919, 0.7863, 0.4575], ["As", 0.142, 0.3697, 0.4021], ["As", 0.394, 0.1322, 0.3903], ["As", 0.1185, 0.8937, 0.4019], ["As", 0.3665, 0.6379, 0.3979], ["As", 0.6284, 0.4066, 0.3988], ["As", 0.8732, 0.1416, 0.4061], ["As", 0.6594, 0.858, 0.395], ["As", 0.8787, 0.6264, 0.4032], ["In", 0.0043, 0.2559, 0.3578], ["In", 0.2521, 0.0028, 0.3549], ["In", 0.0011, 0.7511, 0.3576], ["In", 0.2478, 0.5007, 0.3557], ["In", 0.5178, 0.2698, 0.3536], ["In", 0.7621, 0.0109, 0.3559], ["In", 0.5058, 0.7551, 0.3552], ["In", 0.7617, 0.5135, 0.3541], ["As", 0.125, 0.125, 0.3111], ["As", 0.375, 0.375, 0.3111], ["As", 0.125, 0.625, 0.3111], ["As", 0.375, 0.875, 0.3111], ["As", 0.625, 0.125, 0.3111], ["As", 0.875, 0.375, 0.3111], ["As", 0.625, 0.625, 0.3111], ["As", 0.875, 0.875, 0.3111], ["In", 0.0, 0.0, 0.2666], ["In", 0.25, 0.25, 0.2666], ["In", 0.0, 0.5, 0.2666], ["In", 0.25, 0.75, 0.2666], ["In", 0.5, 0.0, 0.2666], ["In", 0.75, 0.25, 0.2666], ["In", 0.5, 0.5, 0.2666], ["In", 0.75, 0.75, 0.2666], ["As", 0.125, 0.375, 0.2222], ["As", 0.375, 0.125, 0.2222], ["As", 0.125, 0.875, 0.2222], ["As", 0.375, 0.625, 0.2222], ["As", 0.625, 0.375, 0.2222], ["As", 0.875, 0.125, 0.2222], ["As", 0.625, 0.875, 0.2222], ["As", 0.875, 0.625, 0.2222], ["In", 0.0, 0.25, 0.1778], ["In", 0.25, 0.0, 0.1778], ["In", 0.0, 0.75, 0.1778], ["In", 0.25, 0.5, 0.1778], ["In", 0.5, 0.25, 0.1778], ["In", 0.75, 0.0, 0.1778], ["In", 0.5, 0.75, 0.1778], ["In", 0.75, 0.5, 0.1778], ["As", 0.125, 0.125, 0.1333], ["As", 0.375, 0.375, 0.1333], ["As", 0.125, 0.625, 0.1333], ["As", 0.375, 0.875, 0.1333], ["As", 0.625, 0.125, 0.1333], ["As", 0.875, 0.375, 0.1333], ["As", 0.625, 0.625, 0.1333], ["As", 0.875, 0.875, 0.1333], ["In", 0.001, 0.9987, 0.0895], ["In", 0.2414, 0.257, 0.0878], ["In", 0.0015, 0.5029, 0.0886], ["In", 0.2344, 0.7619, 0.0887], ["In", 0.5074, 0.9921, 0.091], ["In", 0.7523, 0.2479, 0.0926], ["In", 0.49, 0.511, 0.0919], ["In", 0.75, 0.7515, 0.0874], ["As", 0.1115, 0.375, 0.0393], ["As", 0.3943, 0.1352, 0.0518], ["As", 0.147, 0.9128, 0.0419], ["As", 0.356, 0.6232, 0.0485], ["As", 0.6414, 0.3988, 0.0561], ["As", 0.8571, 0.1131, 0.0487], ["As", 0.6166, 0.8687, 0.0405], ["As", 0.8969, 0.6493, 0.0412], ["In", 0.9724, 0.2399, 0.0037], ["In", 0.3704, 0.0355, 0.9876], ["In", 0.986, 0.8297, 0.0041], ["In", 0.2314, 0.5172, 0.9982], ["In", 0.5357, 0.2622, 0.0156], ["In", 0.712, 0.0215, 0.996], ["In", 0.4444, 0.7731, 0.0053], ["In", 0.7789, 0.4977, 0.0098], ["O", 0.8292, 0.8386, 0.537], ["Si", 0.7162, 0.9538, 0.8047], ["Si", 0.3156, 0.2232, 0.8153], ["Hf", 0.9597, 0.0249, 0.84], ["O", 0.2453, 0.2515, 0.7093], ["O", 0.2792, 0.4205, 0.9536], ["O", 0.8198, 0.8956, 0.7842], ["Si", 0.5614, 0.7125, 0.7426], ["O", 0.2208, 0.3215, 0.639], ["O", 0.624, 0.3418, 0.6986], ["Si", 0.7996, 0.2704, 0.5903], ["Si", 0.2332, 0.5825, 0.585], ["O", 0.165, 0.0668, 0.7364], ["Si", 0.9211, 0.3365, 0.5209], ["O", 0.8106, 0.3267, 0.5464], ["O", 0.1282, 0.748, 0.6649], ["O", 0.2592, 0.5731, 0.7112], ["O", 0.3755, 0.0956, 0.9257], ["O", 0.6968, 0.6776, 0.5341], ["O", 0.5367, 0.1271, 0.5486], ["Hf", 0.5056, 0.9857, 0.7405], ["Hf", 0.8766, 0.8683, 0.7292], ["O", 0.1922, 0.3933, 0.772], ["O", 0.7039, 0.5572, 0.6532], ["O", 0.7636, 0.9718, 0.7085], ["O", 0.9144, 0.6365, 0.5395], ["O", 0.0665, 0.9363, 0.9353], ["O", 0.5308, 0.8315, 0.7575], ["Si", 0.1157, 0.2334, 0.8642], ["O", 0.3637, 0.1943, 0.7739], ["O", 0.6976, 0.233, 0.8501], ["O", 0.8116, 0.7171, 0.6005], ["Si", 0.5715, 0.8005, 0.6652], ["Si", 0.1553, 0.2899, 0.6784], ["O", 0.3428, 0.656, 0.9014], ["Si", 0.2738, 0.4494, 0.8034], ["O", 0.1027, 0.3585, 0.878], ["Si", 0.5921, 0.8888, 0.8777], ["Si", 0.2148, 0.6593, 0.9186], ["Hf", 0.4031, 0.259, 0.7181], ["O", 0.6258, 0.4153, 0.8385], ["Si", 0.3675, 0.5413, 0.7356], ["O", 0.5059, 0.4524, 0.6084], ["O", 0.5829, 0.1616, 0.9036], ["Si", 0.0463, 0.1098, 0.7494], ["O", 0.628, 0.0186, 0.7797], ["Si", 0.8259, 0.087, 0.7003], ["O", 0.5395, 0.8089, 0.5023], ["O", 0.2373, 0.9137, 0.6919], ["O", 0.6816, 0.5755, 0.9709], ["O", 0.3215, 0.4972, 0.5669], ["O", 0.5789, 0.0589, 0.475], ["O", 0.0958, 0.3952, 0.7025], ["O", 0.9883, 0.4474, 0.77], ["O", 0.3061, 0.1198, 0.6241], ["O", 0.4134, 0.3786, 0.4627], ["O", 0.7683, 0.1904, 0.7207], ["O", 0.2028, 0.5119, 0.8358], ["Si", 0.9143, 0.4746, 0.8082], ["O", 0.5389, 0.7705, 0.8889], ["Si", 0.0268, 0.5664, 0.5289], ["O", 0.1609, 0.1791, 0.4595], ["Si", 0.7094, 0.3312, 0.8167], ["O", 0.0229, 0.0519, 0.7904], ["O", 0.1901, 0.175, 0.898], ["O", 0.3588, 0.1411, 0.851], ["O", 0.8361, 0.3698, 0.8166], ["O", 0.6694, 0.3671, 0.9326], ["O", 0.0576, 0.959, 0.6514], ["O", 0.5501, 0.1639, 0.7287], ["O", 0.0282, 0.0112, 0.5005], ["O", 0.0013, 0.1707, 0.8594], ["Hf", 0.822, 0.6171, 0.6852], ["O", 0.8813, 0.9446, 0.9738], ["Si", 0.1335, 0.8972, 0.8957], ["O", 0.0016, 0.1297, 0.9608], ["O", 0.4088, 0.9817, 0.5139], ["O", 0.8603, 0.0553, 0.5423], ["O", 0.8487, 0.9256, 0.6057], ["O", 0.347, 0.8775, 0.977], ["Si", 0.4195, 0.7509, 0.6009], ["Si", 0.7972, 0.8229, 0.6297], ["Si", 0.5647, 0.6926, 0.5251], ["O", 0.1777, 0.5409, 0.6248], ["O", 0.6674, 0.8409, 0.6363], ["Hf", 0.9965, 0.1035, 0.6293], ["O", 0.0534, 0.0767, 0.5748], ["O", 0.4119, 0.4193, 0.7261], ["O", 0.8066, 0.2038, 0.9255], ["O", 0.7899, 0.039, 0.8339], ["O", 0.3756, 0.0695, 0.7003], ["Si", 0.9894, 0.0922, 0.5348], ["Si", 0.6539, 0.2492, 0.7302], ["O", 0.6485, 0.8764, 0.8358], ["O", 0.4108, 0.8858, 0.4452], ["O", 0.5451, 0.0638, 0.6209], ["O", 0.3159, 0.7817, 0.4984], ["O", 0.4874, 0.4586, 0.9713], ["Si", 0.8138, 0.7123, 0.5533], ["O", 0.1327, 0.5653, 0.902], ["O", 0.4857, 0.7234, 0.6416], ["Si", 0.9595, 0.0172, 0.9425], ["Si", 0.748, 0.2821, 0.9561], ["Si", 0.5652, 0.5532, 0.9535], ["Si", 0.1059, 0.4859, 0.8657], ["O", 0.8505, 0.1003, 0.6558], ["O", 0.1822, 0.2182, 0.8234], ["O", 0.3459, 0.3526, 0.8238], ["O", 0.9191, 0.233, 0.6019], ["O", 0.8845, 0.3714, 0.4752], ["O", 0.2411, 0.9715, 0.8864], ["O", 0.534, 0.5948, 0.496], ["Hf", 0.624, 0.4224, 0.6474], ["O", 0.7109, 0.1717, 0.5887], ["O", 0.0396, 0.2421, 0.7527], ["O", 0.7404, 0.357, 0.6187], ["O", 0.8352, 0.5794, 0.8021], ["Si", 0.1108, 0.8719, 0.6806], ["O", 0.9828, 0.2194, 0.5185], ["Si", 0.4193, 0.8627, 0.4927], ["O", 0.4203, 0.26, 0.9735], ["O", 0.8403, 0.3515, 0.9812], ["O", 0.8366, 0.7104, 0.7399], ["O", 0.4622, 0.6333, 0.7306], ["Si", 0.0791, 0.3681, 0.7496], ["Si", 0.8036, 0.9515, 0.5614], ["O", 0.5412, 0.0274, 0.9637], ["O", 0.0534, 0.5852, 0.4834], ["O", 0.6463, 0.6558, 0.7732], ["Si", 0.4921, 0.3168, 0.4959], ["O", 0.9886, 0.5082, 0.8453], ["O", 0.9422, 0.0626, 0.7242], ["Si", 0.6173, 0.084, 0.5825], ["Si", 0.2903, 0.094, 0.888], ["O", 0.3974, 0.8814, 0.6048], ["O", 0.4982, 0.7061, 0.5657], ["O", 0.0524, 0.9064, 0.8592], ["O", 0.4344, 0.3539, 0.9044], ["O", 0.1694, 0.7737, 0.9027], ["O", 0.6733, 0.9717, 0.5652], ["Hf", 0.1309, 0.5915, 0.6751], ["O", 0.3522, 0.96, 0.7591], ["O", 0.5453, 0.5587, 0.9056], ["O", 0.0676, 0.1984, 0.6682], ["Hf", 0.7441, 0.1024, 0.8866], ["O", 0.3022, 0.6922, 0.5958], ["O", 0.1316, 0.603, 0.5548], ["O", 0.4265, 0.2692, 0.6597], ["Si", 0.4214, 0.4123, 0.5754], ["O", 0.3443, 0.5425, 0.7826], ["O", 0.2073, 0.6549, 0.9653], ["O", 0.4895, 0.9726, 0.8845], ["O", 0.9697, 0.5706, 0.6771], ["O", 0.6666, 0.2987, 0.7743], ["Hf", 0.5829, 0.3319, 0.8853], ["O", 0.893, 0.024, 0.9013], ["O", 0.6788, 0.1997, 0.9854], ["O", 0.7714, 0.5237, 0.7301], ["Si", 0.2753, 0.0045, 0.7242], ["Si", 0.3986, 0.3709, 0.9493], ["O", 0.6279, 0.732, 0.7008], ["O", 0.6165, 0.2997, 0.4839], ["Si", 0.4898, 0.0859, 0.5079], ["O", 0.8514, 0.7877, 0.6708], ["O", 0.0347, 0.8596, 0.72], ["O", 0.3688, 0.2948, 0.586], ["O", 0.4209, 0.1988, 0.4946], ["Si", 0.5071, 0.0615, 0.9195], ["O", 0.9995, 0.4361, 0.5355], ["Si", 0.4714, 0.673, 0.9083], ["O", 0.4851, 0.3872, 0.535], ["O", 0.6807, 0.9557, 0.9049], ["Si", 0.3305, 0.25, 0.6278], ["Hf", 0.4089, 0.0063, 0.6414], ["O", 0.5094, 0.9097, 0.6832], ["Si", 0.7689, 0.6145, 0.7638], ["O", 0.4948, 0.6749, 0.9568]]}, "structure_after_r2scan": {"lattice_angstrom": [[12.219, 0.0, 0.0], [0.0, 12.219, 0.0], [0.0, 0.0, 34.371]], "sites_fractional": [["In", 0.0512, 0.0547, 0.4448], ["In", 0.2912, 0.2326, 0.4453], ["In", 0.9858, 0.4628, 0.4425], ["In", 0.2646, 0.769, 0.4416], ["In", 0.5225, 0.9933, 0.4195], ["In", 0.7472, 0.2698, 0.4468], ["In", 0.4827, 0.4986, 0.4394], ["In", 0.7274, 0.763, 0.4624], ["As", 0.1363, 0.3635, 0.4014], ["As", 0.3859, 0.1264, 0.3896], ["As", 0.1215, 0.8835, 0.4025], ["As", 0.3618, 0.6237, 0.3968], ["As", 0.6322, 0.3923, 0.398], ["As", 0.876, 0.1333, 0.4058], ["As", 0.6614, 0.8527, 0.3939], ["As", 0.867, 0.6257, 0.4108], ["In", 0.0015, 0.2523, 0.357], ["In", 0.2466, 0.9958, 0.3541], ["In", 0.995, 0.7469, 0.3598], ["In", 0.2394, 0.4928, 0.3543], ["In", 0.5128, 0.264, 0.3534], ["In", 0.7663, 0.0124, 0.3555], ["In", 0.4983, 0.7452, 0.3558], ["In", 0.7591, 0.5134, 0.3556], ["As", 0.125, 0.125, 0.3111], ["As", 0.375, 0.375, 0.3111], ["As", 0.125, 0.625, 0.3111], ["As", 0.375, 0.875, 0.3111], ["As", 0.625, 0.125, 0.3111], ["As", 0.875, 0.375, 0.3111], ["As", 0.625, 0.625, 0.3111], ["As", 0.875, 0.875, 0.3111], ["In", 0.0, 0.0, 0.2666], ["In", 0.25, 0.25, 0.2666], ["In", 0.0, 0.5, 0.2666], ["In", 0.25, 0.75, 0.2666], ["In", 0.5, 0.0, 0.2666], ["In", 0.75, 0.25, 0.2666], ["In", 0.5, 0.5, 0.2666], ["In", 0.75, 0.75, 0.2666], ["As", 0.125, 0.375, 0.2222], ["As", 0.375, 0.125, 0.2222], ["As", 0.125, 0.875, 0.2222], ["As", 0.375, 0.625, 0.2222], ["As", 0.625, 0.375, 0.2222], ["As", 0.875, 0.125, 0.2222], ["As", 0.625, 0.875, 0.2222], ["As", 0.875, 0.625, 0.2222], ["In", 0.0, 0.25, 0.1778], ["In", 0.25, 0.0, 0.1778], ["In", 0.0, 0.75, 0.1778], ["In", 0.25, 0.5, 0.1778], ["In", 0.5, 0.25, 0.1778], ["In", 0.75, 0.0, 0.1778], ["In", 0.5, 0.75, 0.1778], ["In", 0.75, 0.5, 0.1778], ["As", 0.125, 0.125, 0.1333], ["As", 0.375, 0.375, 0.1333], ["As", 0.125, 0.625, 0.1333], ["As", 0.375, 0.875, 0.1333], ["As", 0.625, 0.125, 0.1333], ["As", 0.875, 0.375, 0.1333], ["As", 0.625, 0.625, 0.1333], ["As", 0.875, 0.875, 0.1333], ["In", 0.0058, 0.9928, 0.0881], ["In", 0.2399, 0.2558, 0.0878], ["In", 0.0029, 0.4997, 0.0871], ["In", 0.2387, 0.7575, 0.0873], ["In", 0.5136, 0.9852, 0.0903], ["In", 0.7571, 0.2419, 0.0913], ["In", 0.4898, 0.5125, 0.0913], ["In", 0.7527, 0.7464, 0.086], ["As", 0.1078, 0.3638, 0.0373], ["As", 0.3803, 0.1179, 0.0543], ["As", 0.1513, 0.9062, 0.0401], ["As", 0.3539, 0.6143, 0.0452], ["As", 0.6385, 0.3924, 0.057], ["As", 0.8547, 0.0989, 0.0471], ["As", 0.6202, 0.8617, 0.0378], ["As", 0.8912, 0.6329, 0.0379], ["In", 0.9718, 0.2193, 0.0008], ["In", 0.3761, 0.0364, 0.9849], ["In", 0.9919, 0.8115, 0.0038], ["In", 0.232, 0.4982, 0.995], ["In", 0.513, 0.259, 0.0211], ["In", 0.709, 0.0161, 0.9913], ["In", 0.4479, 0.7629, 0.0021], ["In", 0.777, 0.4715, 0.0063], ["O", 0.8066, 0.7886, 0.5249], ["Si", 0.7127, 0.9059, 0.8016], ["Si", 0.3218, 0.1982, 0.8113], ["Hf", 0.9604, 0.9995, 0.8355], ["O", 0.2583, 0.2182, 0.7047], ["O", 0.2834, 0.4016, 0.9502], ["O", 0.8072, 0.8432, 0.7778], ["Si", 0.5573, 0.6727, 0.7368], ["O", 0.2295, 0.2903, 0.6357], ["O", 0.5979, 0.2997, 0.7036], ["Si", 0.7978, 0.2339, 0.5916], ["Si", 0.2319, 0.5551, 0.5829], ["O", 0.1643, 0.0376, 0.7334], ["Si", 0.9157, 0.3068, 0.5218], ["O", 0.8104, 0.3047, 0.5503], ["O", 0.1138, 0.7115, 0.663], ["O", 0.245, 0.547, 0.711], ["O", 0.3777, 0.065, 0.9201], ["O", 0.6881, 0.6251, 0.5224], ["O", 0.553, 0.1065, 0.5463], ["Hf", 0.5045, 0.9458, 0.7378], ["Hf", 0.8595, 0.8152, 0.7229], ["O", 0.1946, 0.3625, 0.7697], ["O", 0.6904, 0.4961, 0.6514], ["O", 0.7625, 0.934, 0.7048], ["O", 0.9078, 0.5931, 0.5337], ["O", 0.08, 0.9237, 0.9298], ["O", 0.532, 0.7912, 0.7534], ["Si", 0.1217, 0.2052, 0.8586], ["O", 0.3772, 0.1776, 0.7704], ["O", 0.7257, 0.1895, 0.8511], ["O", 0.7865, 0.6666, 0.5913], ["Si", 0.5685, 0.7643, 0.6605], ["Si", 0.1656, 0.258, 0.6753], ["O", 0.335, 0.6259, 0.8988], ["Si", 0.2753, 0.4228, 0.8005], ["O", 0.1104, 0.3309, 0.8719], ["Si", 0.5898, 0.8431, 0.8742], ["Si", 0.2064, 0.6333, 0.9147], ["Hf", 0.415, 0.2318, 0.7144], ["O", 0.6267, 0.3554, 0.8322], ["Si", 0.3596, 0.5125, 0.7306], ["O", 0.4937, 0.4274, 0.6064], ["O", 0.5811, 0.1152, 0.8946], ["Si", 0.0435, 0.0814, 0.7439], ["O", 0.6255, 0.9769, 0.7782], ["Si", 0.8258, 0.0462, 0.693], ["O", 0.5561, 0.7754, 0.4946], ["O", 0.2262, 0.8694, 0.6943], ["O", 0.6782, 0.5379, 0.9656], ["O", 0.3152, 0.47, 0.562], ["O", 0.5889, 0.0397, 0.4716], ["O", 0.1054, 0.3632, 0.6992], ["O", 0.9911, 0.4187, 0.7652], ["O", 0.3189, 0.0909, 0.6191], ["O", 0.4107, 0.3529, 0.4607], ["O", 0.7599, 0.1539, 0.7062], ["O", 0.2032, 0.4905, 0.8313], ["Si", 0.9147, 0.4394, 0.8034], ["O", 0.5372, 0.7272, 0.8872], ["Si", 0.0281, 0.5299, 0.528], ["O", 0.1453, 0.1817, 0.4603], ["Si", 0.7226, 0.2775, 0.814], ["O", 0.0094, 0.0215, 0.784], ["O", 0.1956, 0.1473, 0.8926], ["O", 0.3675, 0.1146, 0.8462], ["O", 0.8438, 0.3299, 0.812], ["O", 0.6723, 0.3147, 0.9258], ["O", 0.0614, 0.9275, 0.6483], ["O", 0.55, 0.1133, 0.7251], ["O", 0.0504, 0.9888, 0.4978], ["O", 0.0064, 0.1444, 0.854], ["Hf", 0.8135, 0.56, 0.6799], ["O", 0.8984, 0.9256, 0.9717], ["Si", 0.1375, 0.8742, 0.8902], ["O", 0.0099, 0.1147, 0.9569], ["O", 0.4313, 0.9547, 0.5131], ["O", 0.8649, 0.9951, 0.531], ["O", 0.8472, 0.8644, 0.5952], ["O", 0.3496, 0.8741, 0.9778], ["Si", 0.4179, 0.7241, 0.5967], ["Si", 0.7874, 0.771, 0.6219], ["Si", 0.555, 0.6556, 0.52], ["O", 0.1881, 0.511, 0.624], ["O", 0.6619, 0.8037, 0.6303], ["Hf", 0.9993, 0.0736, 0.628], ["O", 0.0402, 0.0477, 0.5728], ["O", 0.4028, 0.3934, 0.7174], ["O", 0.772, 0.1239, 0.9413], ["O", 0.7901, 0.9844, 0.8322], ["O", 0.371, 0.0284, 0.6946], ["Si", 0.9864, 0.0557, 0.5309], ["Si", 0.6531, 0.1993, 0.7276], ["O", 0.6429, 0.8281, 0.832], ["O", 0.4189, 0.8702, 0.4423], ["O", 0.5611, 0.0332, 0.6173], ["O", 0.3327, 0.7611, 0.4965], ["O", 0.491, 0.4155, 0.9702], ["Si", 0.8013, 0.6613, 0.5449], ["O", 0.126, 0.5382, 0.8977], ["O", 0.4808, 0.6894, 0.6369], ["Si", 0.9715, 0.9986, 0.9399], ["Si", 0.7309, 0.2423, 0.9591], ["Si", 0.5579, 0.5179, 0.9515], ["Si", 0.1061, 0.4593, 0.8606], ["O", 0.8511, 0.0401, 0.6479], ["O", 0.1888, 0.1844, 0.8181], ["O", 0.3446, 0.3271, 0.8229], ["O", 0.9173, 0.2143, 0.608], ["O", 0.8783, 0.3495, 0.4769], ["O", 0.247, 0.943, 0.8787], ["O", 0.5038, 0.5668, 0.4922], ["Hf", 0.5958, 0.3688, 0.6472], ["O", 0.7412, 0.1167, 0.581], ["O", 0.0437, 0.2133, 0.7499], ["O", 0.7046, 0.2899, 0.6186], ["O", 0.8276, 0.5379, 0.7976], ["Si", 0.1023, 0.8364, 0.6786], ["O", 0.9624, 0.1832, 0.5168], ["Si", 0.434, 0.8417, 0.4887], ["O", 0.4028, 0.2277, 0.975], ["O", 0.8303, 0.3166, 0.9785], ["O", 0.8273, 0.6566, 0.7329], ["O", 0.4525, 0.6046, 0.723], ["Si", 0.0832, 0.3384, 0.7462], ["Si", 0.7993, 0.9031, 0.5532], ["O", 0.5438, 0.0026, 0.9591], ["O", 0.064, 0.5505, 0.4837], ["O", 0.6377, 0.6058, 0.7662], ["Si", 0.4912, 0.2936, 0.4939], ["O", 0.9877, 0.4766, 0.8405], ["O", 0.9432, 0.0467, 0.7158], ["Si", 0.631, 0.0481, 0.5782], ["Si", 0.2946, 0.0655, 0.882], ["O", 0.4017, 0.8549, 0.6013], ["O", 0.4997, 0.6857, 0.5607], ["O", 0.0537, 0.8832, 0.8544], ["O", 0.4371, 0.3083, 0.904], ["O", 0.1654, 0.7491, 0.8984], ["O", 0.6709, 0.9316, 0.558], ["Hf", 0.123, 0.555, 0.6724], ["O", 0.3512, 0.9333, 0.7567], ["O", 0.532, 0.5189, 0.9043], ["O", 0.0776, 0.1665, 0.6657], ["Hf", 0.7468, 0.0536, 0.8859], ["O", 0.3011, 0.6669, 0.5901], ["O", 0.1229, 0.5755, 0.5562], ["O", 0.4402, 0.243, 0.6533], ["Si", 0.4161, 0.3874, 0.5715], ["O", 0.3502, 0.5093, 0.7782], ["O", 0.1966, 0.6315, 0.9614], ["O", 0.4873, 0.9267, 0.8818], ["O", 0.9628, 0.5213, 0.6704], ["O", 0.6855, 0.2284, 0.7727], ["Hf", 0.5804, 0.281, 0.8804], ["O", 0.9014, 0.0046, 0.8989], ["O", 0.6509, 0.1922, 0.9929], ["O", 0.7691, 0.4678, 0.7265], ["Si", 0.2719, 0.9693, 0.7209], ["Si", 0.395, 0.3355, 0.9472], ["O", 0.6259, 0.6938, 0.6954], ["O", 0.615, 0.2773, 0.4816], ["Si", 0.5029, 0.0655, 0.506], ["O", 0.8407, 0.7326, 0.6626], ["O", 0.0158, 0.8276, 0.7155], ["O", 0.3677, 0.2669, 0.5801], ["O", 0.4254, 0.1728, 0.4937], ["Si", 0.505, 0.0211, 0.9144], ["O", 0.0042, 0.3993, 0.535], ["Si", 0.463, 0.6352, 0.9067], ["O", 0.4857, 0.3668, 0.5321], ["O", 0.6812, 0.9084, 0.9006], ["Si", 0.3384, 0.2212, 0.6227], ["Hf", 0.4216, 0.9788, 0.6374], ["O", 0.5113, 0.8746, 0.6791], ["Si", 0.7608, 0.5631, 0.7584], ["O", 0.4855, 0.6383, 0.9557]]}, "definitions": "The barrier for holes is the channel's valence edge less the insulator's, and that for electrons is the insulator's conduction edge less the channel's. By our own rule, the glass's valence edge passes over one filled level for every 20 anions, which in oxides usually puts it 0.2 to 0.7 eV under the highest, and with nitrogen can put it further. Its conduction edge passes over up to as many empty levels that are spread over fewer than ten atoms.", "run_times": ["r²SCAN and HSE06 on the channel's crystal in our DFT code (8 atoms): 52 s on 16 vCPUs (AMD EPYC).", "melt, quench and vibrations of the glass with PET-MAD, 6 runs (105 atoms): 878 to 936 s each on 4 vCPUs (Intel Xeon).", "r²SCAN relaxation of the glass in our DFT code, 6 runs (105 atoms): 92 to 231 s each on 16 vCPUs (AMD EPYC, Intel Xeon).", "levels of the glass in our DFT code, once with HSE06 and twice with dielectric-dependent PBE0, 6 runs (105 atoms): 227 to 608 s each on 16 vCPUs (AMD EPYC, Intel Xeon).", "melt and quench of the insulator on the channel with PET-MAD, 10 runs (265 atoms): 1,218 to 4,780 s each on 16 vCPUs (AMD EPYC).", "r²SCAN relaxation of the stack in our DFT code, 10 runs (265 atoms): 267 to 689 s each on 16 vCPUs (AMD EPYC, Intel Xeon)."]}